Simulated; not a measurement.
{"subject": "Diffusion of Pd in place of Al, with one Al vacancy, along the Σ5 (310)[001] symmetric tilt boundary of CuAl2 (θ phase)", "series": ["Vacancies, alone or with a guest, diffusing along the Σ5 (310)[001] symmetric tilt boundary of CuAl2 (θ phase), in which the moving element changes", "Diffusion of Pd in place of Al, with one Al vacancy, along grain boundaries of CuAl2 (θ phase), in which the boundary changes"], "method": "Plane-wave PAW r²SCAN, at a cutoff of 450 eV, with no spin–orbit coupling, zero-point energy, tunnelling or entropy. The periodic cell has 168 sites and one defect, 9.6 Å from its images. Its size is fixed, as are the atoms at its second boundary, 13.4 Å away. The perfect crystal's cell has 96 sites, and meshes that are about as dense. A learned potential proposed the defect's forms and the hops between them, some of several atoms at once, within about 4.5 Å of the boundary. An optimiser of ours then relaxed on r²SCAN's forces the forms that might be lowest, and the forms and saddles of the lowest routes, aiming at 0.03 eV/Å, on 4 k-points and with a Gaussian smearing of 0.25 eV. Those runs had no spin. It passed by those of the host's hops that the potential, corrected by the case's DFT results, put about 0.3 eV or more under their route's top. Hops in which atoms pass from site to site in a ring round the cell, or that take an antisite about half its width from the rest of the defect, were left out. Each relaxed hop was traced from end to end, in steps that move no atom by more than about 1 Å, so a short one may have no points but its ends and its top. No frequencies were calculated. Each energy is a single point on 23 k-points, with a search for lower electronic states, extrapolated from a smearing of 0.15 eV. There the program solves a few k-points and interpolates to the rest, and the search's trials take a coarser mesh. The other methods are such single points on r²SCAN's deciding structures, on 23 k-points, scaled to their own volume of CuAl2: PBEsol (360 eV, lengths × 1.0011) and RPBE (360 eV, lengths × 1.0199). Lengths, charges and moments are r²SCAN's. A route is a chain of hops that carries Pd on without end, at least partly along the named direction, and its migration barrier is its highest point over that defect's lowest form. A guest and its vacancy or extra atom travel together, within about half the cell's width, so routes on which they part are left out. Of the host's atoms only Al was sent from site to site, so forms and routes with antisites weren't sought, though any that turned up count. They could raise or lower the barrier. Each migration barrier counts from the lowest state in its own cell, so where the boundary binds the mover it can have a higher one than the crystal and still carry more.", "known_errors": "In random cases without a gap, a second search, twice as hard and on another potential, changed the easiest direction's value by 0.03 eV on average (2% of the mean value), and by over 0.1 eV in 4 of 32, and the other direction's by 0.02 eV on average (1% of the mean value), and by over 0.1 eV in 3 of 32. In tests, mostly of metals' grain boundaries, a new search in a cell of about twice the area changed the easiest direction's value by 0.15 eV on average (8% of the mean value), and by over 0.1 eV in 7 of 12, and the other direction's by 0.13 eV on average (6% of the mean value), and by over 0.1 eV in 3 of 11. One ordered boundary or interface at 0 K isn't a real one, which is more disordered and has many routes. ", "lab_check": "Too few measurements could be compared to pass or fail our migration barriers in conducting compounds. The mean error of r²SCAN was 1.56 eV for 3 loosely measured activation energies of guests in films of TiN (205% of their size, with all of ours too high). Such measurements disagree widely, and a film may have open gaps between its grains.", "clean_boundary": {"method": "r²SCAN", "crystal": "θ phase", "sigma": 5, "disorientation_deg": 36.87, "energy_J_m2": 0.273, "excess_volume_A": 0.07, "work_of_separation_J_m2": 2.49, "roomiest_hole_radius_A": 1.96, "roomiest_hole_radius_in_the_bulk_A": 1.85, "repeat_in_coincidence_cells": 1, "found_by": "A search of 829 trials on interatomic potentials, ranked by the learned PET-MAD, varied the grains' slide, the boundary's number of atoms and its repeat, at the crystal's composition. r²SCAN relaxed the lowest candidates, and this is the lowest of those that ended soundly, or the simplest that ties with it."}, "in_the_perfect_crystal": [{"defect": "Pd in place of Al, with one Al vacancy", "searched": {"PET-MAD": {"starts": 122, "forms": 24, "paths": 77}, "r²SCAN": {"forms": 10, "paths": 6, "further_tops_looked_at": 1}}, "forms": [{"form": "A", "Pd": {"neighbours_A": {"Al": [2.5, 2.8, 2.82, 2.85, 2.86, 2.95, 2.97, 3.13], "Cu": [2.68, 2.68, 2.72, 2.73]}, "next_atom_beyond_those_A": 3.36, "Voronoi_volume_A3": 15.7, "from_the_nearest_Al_site_A": 0.22, "Bader_charge_e": -1.21}, "emptiest_Al_site_before_it_was_emptied": {"neighbours_A": {"Cu": [2.56, 2.56, 2.56, 2.56], "Al": [2.7, 2.85, 2.85, 3.07, 3.07, 3.07, 3.07, 3.19, 3.19, 3.19, 3.19]}, "next_atom_beyond_those_A": 4.24, "Voronoi_volume_A3": 15.6}, "nearest_atom_to_that_site_now_A": 2.57, "Pd_to_that_A": 3.06, "over_the_lowest_form_eV": {"r²SCAN": 0.0}}, {"form": "B", "Pd": {"neighbours_A": {"Al": [2.5, 2.81, 2.83, 2.87, 2.89, 2.93, 2.97, 3.13], "Cu": [2.67, 2.68, 2.7, 2.72]}, "next_atom_beyond_those_A": 3.36, "Voronoi_volume_A3": 15.8, "from_the_nearest_Al_site_A": 0.21, "Bader_charge_e": -1.21}, "emptiest_Al_site_before_it_was_emptied": {"neighbours_A": {"Cu": [2.56, 2.56, 2.56, 2.56], "Al": [2.7, 2.85, 2.85, 3.07, 3.07, 3.07, 3.07, 3.19, 3.19, 3.19, 3.19]}, "next_atom_beyond_those_A": 4.24, "Voronoi_volume_A3": 15.6}, "nearest_atom_to_that_site_now_A": 2.55, "Pd_to_that_A": 2.96, "over_the_lowest_form_eV": {"r²SCAN": 0.04}}, {"form": "C", "Pd": {"neighbours_A": {"Al": [2.53, 2.76, 2.77, 2.97, 2.98, 2.98, 3.0, 3.07, 3.17, 3.27, 3.29], "Cu": [2.68, 2.69, 2.69, 2.69]}, "next_atom_beyond_those_A": 4.11, "Voronoi_volume_A3": 15.4, "from_the_nearest_Al_site_A": 0.15, "Bader_charge_e": -1.16}, "emptiest_Al_site_before_it_was_emptied": {"neighbours_A": {"Cu": [2.56, 2.56, 2.56, 2.56], "Al": [2.7, 2.85, 2.85, 3.07, 3.07, 3.07, 3.07, 3.19, 3.19, 3.19, 3.19]}, "next_atom_beyond_those_A": 4.24, "Voronoi_volume_A3": 15.6}, "nearest_atom_to_that_site_now_A": 2.59, "Pd_to_that_A": 5.71, "over_the_lowest_form_eV": {"r²SCAN": 0.05}}, {"form": "D", "Pd": {"neighbours_A": {"Al": [2.48, 2.79, 2.93, 2.93, 2.94, 2.94, 3.07, 3.08], "Cu": [2.69, 2.7, 2.7, 2.7]}, "next_atom_beyond_those_A": 3.37, "Voronoi_volume_A3": 16.3, "from_the_nearest_Al_site_A": 0.25, "Bader_charge_e": -1.06}, "emptiest_Al_site_before_it_was_emptied": {"neighbours_A": {"Cu": [2.56, 2.56, 2.56, 2.56], "Al": [2.7, 2.85, 2.85, 3.07, 3.07, 3.07, 3.07, 3.19, 3.19, 3.19, 3.19]}, "next_atom_beyond_those_A": 4.24, "Voronoi_volume_A3": 15.6}, "nearest_atom_to_that_site_now_A": 2.59, "Pd_to_that_A": 2.99, "over_the_lowest_form_eV": {"r²SCAN": 0.15}}], "main_hops": [{"hop": 1, "between_forms": ["D", "one that isn't listed"], "atoms_that_move_A": [["Al", 2.71]], "Al_at_the_top": {"neighbours_A": {"Cu": [2.32, 2.32]}, "next_atom_beyond_those_A": 2.76, "Voronoi_volume_A3": 19.0, "Bader_charge_e": 1.26}, "top_over_the_lowest_form_eV": {"r²SCAN": 0.72}}, {"hop": 2, "between_forms": ["D", "D"], "atoms_that_move_A": [["Pd", 3.14]], "Pd_at_the_top": {"neighbours_A": {"Cu": [2.48, 2.48], "Al": [2.5, 2.5]}, "next_atom_beyond_those_A": 3.0, "Voronoi_volume_A3": 18.6, "Bader_charge_e": -1.15}, "top_over_its_two_ends_eV": {"r²SCAN": [0.65, 0.65]}, "top_over_the_lowest_form_eV": {"r²SCAN": 0.79}}], "lowest_route_in_any_direction": {"hops_in_a_repeat": 10, "repeat_A": 4.87, "highest_hop": 2, "migration_barrier_eV": {"r²SCAN": 0.79, "PBEsol": 0.82, "RPBE": 0.68}}}], "at_the_boundary": [{"defect": "Pd in place of Al, with one Al vacancy", "searched": {"PET-MAD": {"starts": 696, "forms": 333, "paths": 528}, "r²SCAN": {"forms": 30, "paths": 19, "further_tops_looked_at": 5}}, "forms": [{"form": "A", "Pd": {"height_A": 0.0, "neighbours_A": {"Al": [2.59, 2.59, 2.62, 2.67, 2.67, 2.93, 2.93, 3.01, 3.01, 3.25], "Cu": [2.64, 2.74]}, "next_atom_beyond_those_A": 3.93, "Voronoi_volume_A3": 15.4, "from_the_nearest_Al_site_A": 0.25, "Bader_charge_e": -2.05}, "emptiest_Al_site_before_it_was_emptied": {"height_A": 0.0, "neighbours_A": {"Al": [2.66, 2.66, 2.85, 2.85, 2.99, 3.07, 3.07], "Cu": [2.83, 2.83, 2.83, 2.83]}, "next_atom_beyond_those_A": 3.35, "Voronoi_volume_A3": 17.2}, "nearest_atom_to_that_site_now_A": 2.09, "Pd_to_that_A": 2.87, "over_the_lowest_form_eV": {"r²SCAN": 0.0}}, {"form": "B", "Pd": {"height_A": 0.0, "neighbours_A": {"Al": [2.58, 2.59, 2.61, 2.67, 2.68, 2.96, 2.96, 3.02, 3.03, 3.23], "Cu": [2.63, 2.73]}, "next_atom_beyond_those_A": 3.92, "Voronoi_volume_A3": 15.5, "from_the_nearest_Al_site_A": 0.23, "Bader_charge_e": -2.03}, "emptiest_Al_site_before_it_was_emptied": {"height_A": 0.0, "neighbours_A": {"Al": [2.66, 2.66, 2.85, 2.85, 2.99, 3.07, 3.07], "Cu": [2.83, 2.83, 2.83, 2.83]}, "next_atom_beyond_those_A": 3.35, "Voronoi_volume_A3": 17.2}, "nearest_atom_to_that_site_now_A": 2.13, "Pd_to_that_A": 2.87, "over_the_lowest_form_eV": {"r²SCAN": 0.03}}, {"form": "C", "Pd": {"height_A": 0.0, "neighbours_A": {"Al": [2.56, 2.56, 2.59, 2.6, 2.62, 2.71, 3.06, 3.06], "Cu": [2.64, 2.96]}, "next_atom_beyond_those_A": 3.38, "Voronoi_volume_A3": 15.5, "from_the_nearest_Al_site_A": 0.64, "Bader_charge_e": -2.25}, "emptiest_Al_site_before_it_was_emptied": {"height_A": 0.0, "neighbours_A": {"Cu": [2.38, 2.38, 2.38, 2.38]}, "next_atom_beyond_those_A": 2.66, "Voronoi_volume_A3": 13.7}, "nearest_atom_to_that_site_now_A": 2.26, "Pd_to_that_A": 5.09, "over_the_lowest_form_eV": {"r²SCAN": 0.11}}, {"form": "D", "Pd": {"height_A": 0.0, "neighbours_A": {"Al": [2.51, 2.61, 2.61, 2.74, 2.75, 2.75], "Cu": [2.87, 2.87]}, "next_atom_beyond_those_A": 3.16, "Voronoi_volume_A3": 16.9, "from_the_nearest_Al_site_A": 0.55, "Bader_charge_e": -1.72}, "emptiest_Al_site_before_it_was_emptied": {"height_A": 0.0, "neighbours_A": {"Cu": [2.54, 2.54], "Al": [2.64, 2.64, 2.88, 2.88, 2.88, 2.88, 2.95, 2.95, 3.07, 3.07, 3.07]}, "next_atom_beyond_those_A": 3.99, "Voronoi_volume_A3": 15.5}, "nearest_atom_to_that_site_now_A": 2.34, "Pd_to_that_A": 2.55, "over_the_lowest_form_eV": {"r²SCAN": 0.25}}, {"form": "E", "Pd": {"height_A": 1.3, "neighbours_A": {"Al": [2.43, 2.57, 2.64, 2.65, 2.75, 2.76, 2.82, 2.84], "Cu": [2.69, 2.71, 3.19, 3.21]}, "next_atom_beyond_those_A": 3.72, "Voronoi_volume_A3": 15.8, "from_the_nearest_Al_site_A": 1.44}, "emptiest_Al_site_before_it_was_emptied": {"height_A": 1.51, "neighbours_A": {"Cu": [2.58, 2.58, 2.6, 2.6], "Al": [2.85, 2.88, 2.88, 2.88, 2.88, 3.03, 3.13, 3.13, 3.24, 3.25, 3.27]}, "next_atom_beyond_those_A": 4.25, "Voronoi_volume_A3": 15.9}, "nearest_atom_to_that_site_now_A": 2.58, "Pd_to_that_A": 3.34, "over_the_lowest_form_eV": {"r²SCAN": 0.69}}, {"form": "F", "Pd": {"height_A": 0.14, "neighbours_A": {"Al": [2.39, 2.52, 2.52], "Cu": [2.54, 2.54, 2.65, 2.65, 2.77, 2.79]}, "next_atom_beyond_those_A": 3.26, "Voronoi_volume_A3": 15.4, "from_the_nearest_Al_site_A": 1.6, "Bader_charge_e": -1.48}, "emptiest_Al_site_before_it_was_emptied": {"height_A": 1.64, "neighbours_A": {"Cu": [2.53, 2.53, 2.53, 2.53], "Al": [2.74, 3.03, 3.03, 3.08, 3.08, 3.1, 3.1, 3.14, 3.23, 3.24, 3.28]}, "next_atom_beyond_those_A": 4.21, "Voronoi_volume_A3": 16.0}, "nearest_atom_to_that_site_now_A": 1.85, "Pd_to_that_A": 1.85, "over_the_lowest_form_eV": {"r²SCAN": 1.16}}, {"form": "G", "Pd": {"height_A": 0.02, "neighbours_A": {"Al": [2.43, 2.49, 2.49, 2.51, 2.53], "Cu": [2.6, 2.6, 2.61, 2.61]}, "next_atom_beyond_those_A": 3.5, "Voronoi_volume_A3": 13.6, "from_the_nearest_Al_site_A": 0.78, "Bader_charge_e": -2.44}, "emptiest_Al_site_before_it_was_emptied": {"height_A": 1.64, "neighbours_A": {"Cu": [2.53, 2.53, 2.53, 2.53], "Al": [2.74, 3.03, 3.03, 3.08, 3.08, 3.1, 3.1, 3.14, 3.23, 3.24, 3.28]}, "next_atom_beyond_those_A": 4.21, "Voronoi_volume_A3": 16.0}, "nearest_atom_to_that_site_now_A": 2.46, "Pd_to_that_A": 3.82, "over_the_lowest_form_eV": {"r²SCAN": 1.16}}, {"form": "H", "Pd": {"height_A": 0.02, "neighbours_A": {"Al": [2.43, 2.5, 2.52, 2.54, 2.55, 2.67], "Cu": [2.61, 2.63, 2.64, 2.65]}, "next_atom_beyond_those_A": 3.55, "Voronoi_volume_A3": 13.0, "from_the_nearest_Al_site_A": 0.77}, "emptiest_Al_site_before_it_was_emptied": {"height_A": 0.0, "neighbours_A": {"Cu": [2.63, 2.63, 2.67, 2.67, 2.67, 2.67], "Al": [2.99, 3.02, 3.02, 3.03, 3.03, 3.03, 3.03]}, "next_atom_beyond_those_A": 3.49, "Voronoi_volume_A3": 16.2}, "nearest_atom_to_that_site_now_A": 2.12, "Pd_to_that_A": 3.54, "host_atoms_well_off_their_sites": 1, "over_the_lowest_form_eV": {"r²SCAN": 1.55}}], "main_hops": [{"hop": 1, "between_forms": ["E", "D"], "atoms_that_move_A": [["Al", 2.5], ["Pd", 1.44]], "Pd_at_the_top": {"height_A": 1.28, "neighbours_A": {"Al": [2.46, 2.56, 2.59, 2.64, 2.65, 2.74, 2.76, 2.77], "Cu": [2.7, 2.7]}, "next_atom_beyond_those_A": 3.2, "Voronoi_volume_A3": 14.7}, "top_over_its_two_ends_eV": {"r²SCAN": [0.13, 0.57]}, "top_over_the_lowest_form_eV": {"r²SCAN": 0.81}}, {"hop": 2, "between_forms": ["E", "one that isn't listed"], "atoms_that_move_A": [["Al", 2.49], ["Pd", 1.44]], "Pd_at_the_top": {"height_A": 1.29, "neighbours_A": {"Al": [2.46, 2.57, 2.59, 2.64, 2.65, 2.74, 2.76, 2.77], "Cu": [2.68, 2.72]}, "next_atom_beyond_those_A": 3.21, "Voronoi_volume_A3": 14.7}, "top_over_the_lowest_form_eV": {"r²SCAN": 0.82}}, {"hop": 3, "between_forms": ["G", "F"], "atoms_that_move_A": [["Pd", 2.38]], "Pd_at_the_top": {"height_A": 0.0, "neighbours_A": {"Cu": [2.48, 2.48, 2.48, 2.49], "Al": [2.53, 2.53, 2.79, 2.82, 2.82, 2.89, 2.93]}, "next_atom_beyond_those_A": 3.37, "Voronoi_volume_A3": 14.0, "Bader_charge_e": -1.61}, "top_over_its_two_ends_eV": {"r²SCAN": [0.44, 0.45]}, "top_over_the_lowest_form_eV": {"r²SCAN": 1.61}}, {"hop": 4, "between_forms": ["one that isn't listed", "one that isn't listed"], "atoms_that_move_A": [["Al", 2.95]], "Al_at_the_top": {"height_A": 1.97, "neighbours_A": {"Cu": [2.42, 2.42], "Al": [2.55, 2.64, 2.65]}, "next_atom_beyond_those_A": 2.96, "Voronoi_volume_A3": 18.3}, "top_over_the_lowest_form_eV": {"r²SCAN": 1.68}}, {"hop": 5, "between_forms": ["G", "H"], "atoms_that_move_A": [["Al", 2.1]], "Al_at_the_top": {"height_A": 0.34, "neighbours_A": {"Cu": [2.33, 2.43, 2.59], "Al": [2.66], "Pd": [2.73]}, "next_atom_beyond_those_A": 3.06, "Voronoi_volume_A3": 19.3, "Bader_charge_e": 1.35}, "top_over_its_two_ends_eV": {"r²SCAN": [0.57, 0.17]}, "top_over_the_lowest_form_eV": {"r²SCAN": 1.73}}], "lowest_route_along_[001]": {"hops_in_a_repeat": 8, "repeat_A": {"[001]": 4.8, "[1-30]": 0.0}, "highest_hop": 2, "migration_barrier_eV": {"r²SCAN": 0.82, "PBEsol": 0.82, "RPBE": 0.65}}, "lowest_route_along_[1-30]": {"hops_in_a_repeat": 25, "repeat_A": {"[001]": 2.4, "[1-30]": 9.49}, "highest_hop": 5, "migration_barrier_eV": {"r²SCAN": 1.73, "PBEsol": 1.69, "RPBE": 1.38}}}], "result": {"in the perfect crystal": {"migration_barrier_eV": {"r²SCAN": 0.79, "PBEsol": 0.82, "RPBE": 0.68}}, "along [001]": {"migration_barrier_eV": {"r²SCAN": 0.82, "PBEsol": 0.82, "RPBE": 0.65}}, "along [1-30]": {"migration_barrier_eV": {"r²SCAN": 1.73, "PBEsol": 1.69, "RPBE": 1.38}}, "segregation_energy_eV_negative_if_bound": {"r²SCAN": -1.38, "PBEsol": -1.3, "RPBE": -1.21}, "easiest_top_over_the_lowest_state_in_the_perfect_crystal_eV": {"r²SCAN": -0.57, "PBEsol": -0.48, "RPBE": -0.56}, "easiest_direction_less_the_perfect_crystal_eV": {"r²SCAN": 0.02, "PBEsol": 0.0, "RPBE": -0.03}, "agreement": "In r²SCAN, PBEsol and RPBE the difference is within 0.05 eV of zero.", "with_the_segregation_energy_counted": {"about": "That difference plus the segregation energy is the change in the activation energy of the flux that this defect carries, while it's dilute and in equilibrium with the perfect crystal. A strongly bound one soon fills its sites, and then gains less. Another defect may carry more.", "easiest_direction_less_the_perfect_crystal_eV": {"r²SCAN": -1.36, "PBEsol": -1.31, "RPBE": -1.24}, "agreement": "The methods agree on the sign. In r²SCAN, PBEsol and RPBE that flux has a lower activation energy along the boundary. They span 0.12 eV, or 9% of the largest."}, "log10_rates": {"about": "The common logarithm of (kT/h) exp(−E/kT), per second, with that migration barrier as E. The prefactor is assumed, and entropies and correlation are left out, so it may be off by a few powers of ten. It's for a defect that is already there.", "at_100_C": {"easiest direction": {"r²SCAN": 1.8, "PBEsol": 1.8, "RPBE": 4.1, "spread": 2.3}, "perfect crystal": {"r²SCAN": 2.2, "PBEsol": 1.8, "RPBE": 3.7, "spread": 1.9}}, "at_400_C": {"easiest direction": {"r²SCAN": 7.0, "PBEsol": 7.0, "RPBE": 8.3, "spread": 1.3}, "perfect crystal": {"r²SCAN": 7.2, "PBEsol": 7.0, "RPBE": 8.1, "spread": 1.1}}}}, "structures": {"of": "Pd in place of Al, with one Al vacancy, at the boundary, relaxed in r²SCAN", "cell_A": [[9.5995, 0.0, 0.0], [-2.3999, 9.4891, 0.0], [0.0, 0.0, 26.7024]], "boundary_at_z_A": 13.35, "symbols": "Cu Cu Cu Cu Cu Cu Cu Cu Cu Cu Cu Cu Al Al Al Al Al Al Al Al Al Al Al Al Al Al Al Al Cu Cu Cu Cu Cu Cu Cu Cu Cu Cu Cu Cu Cu Cu Cu Cu Cu Cu Cu Cu Cu Cu Cu Cu Cu Cu Cu Cu Cu Cu Cu Cu Cu Cu Cu Cu Cu Cu Cu Cu Cu Cu Cu Cu Al Al Al Al Al Al Al Al Al Al Al Al Al Al Al Al Al Al Al Al Al Al Al Al Al Al Al Al Al Al Al Al Al Al Al Al Al Al Al Al Al Al Al Al Al Al Al Al Al Al Al Al Al Al Al Al Al Al Al Al Al Al Al Al Al Al Al Al Al Al Al Al Al Al Al Al Al Al Al Al Al Al Al Al Al Al Al Al Al Al Al Al Al Al Pd", "lowest_form_A": [[1.2, 1.06, 0.0], [3.6, 1.06, 0.0], [5.97, 4.74, 1.99], [3.63, 4.74, 1.99], [3.63, 4.74, 24.72], [5.97, 4.74, 24.72], [6.0, 1.06, 0.0], [8.4, 1.06, 0.0], [10.77, 4.74, 1.99], [8.43, 4.74, 1.99], [8.43, 4.74, 24.72], [10.77, 4.74, 24.72], [4.8, 6.38, 0.0], [4.8, 3.39, 0.0], [2.4, 5.23, 0.0], [2.4, 8.3, 0.0], [4.8, 8.8, 1.51], [2.4, 2.55, 1.64], [2.4, 2.55, 25.06], [4.8, 8.8, 25.19], [9.6, 6.38, 0.0], [9.6, 3.39, 0.0], [7.2, 5.23, 0.0], [7.2, 8.3, 0.0], [9.6, 8.8, 1.51], [7.2, 2.55, 1.64], [7.2, 2.55, 25.06], [9.6, 8.8, 25.19], [5.99, 8.56, 3.8], [3.6, 8.56, 3.8], [1.2, 2.83, 5.74], [3.6, 2.83, 5.74], [3.59, 6.66, 7.62], [5.98, 6.65, 7.65], [3.58, 0.91, 9.55], [1.19, 0.9, 9.58], [3.55, 4.75, 11.31], [1.19, 4.75, 11.32], [5.96, 8.41, 13.35], [3.56, 8.34, 13.35], [1.18, 4.75, 15.39], [3.55, 4.75, 15.39], [1.19, 0.9, 17.12], [3.57, 0.91, 17.15], [5.98, 6.64, 19.06], [3.58, 6.66, 19.08], [3.59, 2.83, 20.96], [1.19, 2.83, 20.96], [3.6, 8.56, 22.9], [5.99, 8.56, 22.91], [10.79, 8.56, 3.8], [8.4, 8.56, 3.8], [6.0, 2.83, 5.75], [8.39, 2.83, 5.75], [8.38, 6.65, 7.65], [10.78, 6.65, 7.63], [8.38, 0.92, 9.58], [5.99, 0.92, 9.57], [8.35, 4.69, 11.49], [5.96, 4.68, 11.51], [10.78, 8.23, 13.36], [8.36, 8.41, 13.35], [5.96, 4.67, 15.2], [8.35, 4.68, 15.21], [5.99, 0.92, 17.13], [8.37, 0.92, 17.12], [10.78, 6.65, 19.08], [8.38, 6.65, 19.06], [8.39, 2.83, 20.95], [6.0, 2.83, 20.96], [8.4, 8.56, 22.9], [10.79, 8.56, 22.91], [4.8, 0.73, 2.25], [2.4, 6.95, 2.28], [4.8, 3.12, 3.52], [4.8, 6.3, 3.63], [2.4, 1.31, 4.08], [2.4, 4.5, 4.22], [2.39, 6.94, 5.39], [4.8, 0.6, 5.47], [4.8, 5.08, 6.02], [4.8, 8.29, 6.07], [2.39, 1.2, 7.31], [2.39, 4.41, 7.35], [2.39, 8.89, 7.9], [4.79, 2.54, 7.98], [4.79, 4.98, 9.16], [4.78, 8.18, 9.29], [2.39, 3.18, 9.74], [2.38, 6.39, 9.84], [4.76, 2.47, 11.1], [2.39, 8.78, 11.14], [4.77, 6.9, 11.71], [2.42, 0.59, 11.86], [2.38, 5.92, 13.35], [4.36, 3.8, 13.35], [2.42, 0.59, 14.85], [4.77, 6.9, 14.99], [2.38, 8.78, 15.57], [4.75, 2.46, 15.6], [2.38, 6.39, 16.86], [2.38, 3.18, 16.97], [4.78, 8.18, 17.42], [4.79, 4.98, 17.54], [4.78, 2.54, 18.72], [2.38, 8.89, 18.8], [2.39, 4.41, 19.35], [2.38, 1.2, 19.4], [4.8, 8.29, 20.64], [4.79, 5.08, 20.69], [4.8, 0.59, 21.23], [2.39, 6.94, 21.32], [2.4, 4.5, 22.48], [2.39, 1.31, 22.62], [4.8, 6.3, 23.08], [4.8, 3.12, 23.18], [2.4, 6.95, 24.43], [4.8, 0.73, 24.45], [9.6, 0.73, 2.25], [7.2, 6.95, 2.28], [9.6, 3.12, 3.53], [9.6, 6.3, 3.63], [7.2, 1.31, 4.09], [7.2, 4.5, 4.22], [7.19, 6.93, 5.4], [9.59, 0.59, 5.48], [9.58, 5.08, 6.02], [9.59, 8.28, 6.06], [7.19, 1.19, 7.32], [7.18, 4.39, 7.4], [7.19, 8.89, 7.9], [9.6, 2.54, 7.98], [9.56, 4.98, 9.16], [9.59, 8.17, 9.29], [7.16, 3.18, 9.81], [7.16, 6.3, 9.9], [9.59, 2.52, 11.05], [7.16, 8.72, 11.1], [9.54, 6.89, 11.7], [7.13, 0.68, 11.89], [7.11, 3.19, 13.35], [7.15, 6.1, 13.35], [9.85, 3.9, 13.35], [9.54, 1.14, 13.35], [7.12, 0.68, 14.82], [9.53, 6.89, 15.0], [7.16, 8.72, 15.6], [9.59, 2.52, 15.66], [7.16, 6.3, 16.8], [7.16, 3.18, 16.9], [9.58, 8.17, 17.42], [9.55, 4.98, 17.54], [9.59, 2.54, 18.72], [7.18, 8.89, 18.81], [7.19, 4.39, 19.3], [7.19, 1.19, 19.39], [9.59, 8.28, 20.64], [9.58, 5.08, 20.68], [9.59, 0.59, 21.23], [7.19, 6.93, 21.3], [7.2, 4.5, 22.48], [7.2, 1.31, 22.62], [9.6, 6.3, 23.08], [9.6, 3.12, 23.18], [7.2, 6.95, 24.43], [9.6, 0.73, 24.45], [4.55, 1.19, 13.35]], "top_of_the_easiest_route_A": [[1.2, 1.06, 0.0], [3.6, 1.06, 0.0], [5.97, 4.74, 1.99], [3.63, 4.74, 1.99], [3.63, 4.74, 24.72], [5.97, 4.74, 24.72], [6.0, 1.06, 0.0], [8.4, 1.06, 0.0], [10.77, 4.74, 1.99], [8.43, 4.74, 1.99], [8.43, 4.74, 24.72], [10.77, 4.74, 24.72], [4.8, 6.38, 0.0], [4.8, 3.39, 0.0], [2.4, 5.23, 0.0], [2.4, 8.3, 0.0], [4.8, 8.8, 1.51], [2.4, 2.55, 1.64], [2.4, 2.55, 25.06], [4.8, 8.8, 25.19], [9.6, 6.38, 0.0], [9.6, 3.39, 0.0], [7.2, 5.23, 0.0], [7.2, 8.3, 0.0], [9.6, 8.8, 1.51], [7.2, 2.55, 1.64], [7.2, 2.55, 25.06], [9.6, 8.8, 25.19], [5.99, 8.57, 3.79], [3.6, 8.57, 3.79], [1.19, 2.85, 5.73], [3.59, 2.85, 5.74], [3.58, 6.67, 7.62], [5.98, 6.66, 7.65], [3.58, 0.94, 9.56], [1.2, 0.93, 9.5], [3.58, 4.82, 11.29], [1.21, 4.75, 11.3], [6.01, 8.47, 13.33], [3.6, 8.49, 13.32], [1.19, 4.78, 15.42], [3.56, 4.8, 15.38], [1.17, 0.87, 17.16], [3.58, 0.89, 17.15], [5.97, 6.62, 19.05], [3.58, 6.64, 19.1], [3.59, 2.82, 20.97], [1.18, 2.82, 20.97], [3.6, 8.56, 22.91], [5.99, 8.56, 22.91], [10.79, 8.57, 3.79], [8.4, 8.56, 3.8], [6.0, 2.85, 5.75], [8.39, 2.85, 5.75], [8.38, 6.67, 7.65], [10.78, 6.68, 7.62], [8.39, 0.92, 9.55], [6.0, 0.93, 9.56], [8.39, 4.67, 11.49], [5.99, 4.7, 11.5], [10.84, 8.22, 13.38], [8.4, 8.26, 13.34], [5.96, 4.65, 15.17], [8.35, 4.64, 15.19], [5.99, 0.92, 17.09], [8.36, 0.89, 17.14], [10.77, 6.65, 19.11], [8.37, 6.63, 19.06], [8.38, 2.82, 20.95], [5.99, 2.82, 20.95], [8.4, 8.55, 22.91], [10.79, 8.56, 22.92], [4.8, 0.73, 2.25], [2.4, 6.95, 2.28], [4.8, 3.12, 3.52], [4.8, 6.31, 3.62], [2.4, 1.32, 4.08], [2.4, 4.51, 4.22], [2.39, 6.95, 5.38], [4.8, 0.61, 5.47], [4.79, 5.1, 6.02], [4.8, 8.3, 6.06], [2.4, 1.22, 7.29], [2.38, 4.42, 7.36], [2.39, 8.91, 7.9], [4.79, 2.56, 7.97], [4.8, 5.0, 9.15], [4.8, 8.19, 9.3], [2.39, 3.18, 9.74], [2.37, 6.41, 9.83], [4.8, 2.55, 11.0], [2.35, 8.81, 11.13], [4.82, 6.95, 11.72], [2.4, 5.97, 13.32], [4.37, 3.82, 13.32], [3.73, 1.12, 12.96], [2.38, 0.06, 15.08], [4.79, 6.9, 14.91], [2.51, 8.72, 15.58], [4.78, 2.52, 15.67], [2.38, 6.38, 16.91], [2.37, 3.23, 17.12], [4.76, 8.14, 17.4], [4.78, 4.97, 17.54], [4.77, 2.52, 18.72], [2.39, 8.87, 18.8], [2.38, 4.44, 19.44], [2.38, 1.18, 19.41], [4.79, 8.28, 20.64], [4.8, 5.07, 20.7], [4.79, 0.58, 21.23], [2.38, 6.93, 21.34], [2.4, 4.49, 22.49], [2.39, 1.3, 22.62], [4.8, 6.3, 23.08], [4.8, 3.12, 23.18], [2.4, 6.95, 24.43], [4.8, 0.73, 24.46], [9.6, 0.73, 2.25], [7.2, 6.95, 2.27], [9.59, 3.12, 3.52], [9.6, 6.31, 3.62], [7.2, 1.32, 4.08], [7.2, 4.51, 4.22], [7.19, 6.94, 5.4], [9.59, 0.61, 5.46], [9.58, 5.1, 6.02], [9.59, 8.3, 6.06], [7.19, 1.21, 7.3], [7.18, 4.41, 7.4], [7.18, 8.9, 7.87], [9.59, 2.57, 7.97], [9.57, 5.01, 9.16], [9.58, 8.21, 9.3], [7.21, 3.18, 9.8], [7.17, 6.34, 9.91], [9.6, 2.48, 11.06], [7.29, 8.83, 11.12], [9.6, 6.88, 11.7], [7.19, 0.71, 11.84], [7.18, 3.18, 13.33], [7.16, 6.08, 13.35], [9.96, 3.86, 13.35], [9.92, 1.09, 13.36], [7.23, 0.76, 14.77], [9.55, 6.81, 15.0], [7.08, 8.66, 15.62], [9.52, 2.52, 15.7], [7.16, 6.25, 16.8], [7.16, 3.19, 16.92], [9.58, 8.13, 17.45], [9.55, 4.97, 17.56], [9.58, 2.52, 18.73], [7.16, 8.86, 18.82], [7.18, 4.38, 19.31], [7.17, 1.18, 19.38], [9.58, 8.27, 20.65], [9.56, 5.07, 20.7], [9.59, 0.58, 21.24], [7.18, 6.92, 21.31], [7.2, 4.49, 22.48], [7.19, 1.3, 22.62], [9.6, 6.3, 23.08], [9.59, 3.11, 23.18], [7.2, 6.95, 24.43], [9.6, 0.72, 24.45], [2.34, 2.48, 14.64]]}, "run_times": ["search for forms and paths on the learned potential PET-MAD (167 atoms): 5,448 s on 16 vCPUs (AMD EPYC).", "r²SCAN relaxations of forms, paths and saddles in the DFT code, 15 runs (167 atoms): 12 to 77 s each on one H100.", "force constants on the learned potential PET-MAD, from which DFT's optimiser starts, 14 runs (167 atoms): 54 to 224 s each on 8 vCPUs (AMD EPYC, Intel Xeon).", "search for forms and paths on the learned potential PET-MAD, 11 runs (95 to 167 atoms): 2 to 535 s each on 8 vCPUs (AMD EPYC, Intel Xeon).", "r²SCAN single point, with a search for lower electronic states, in the DFT code, 14 runs (167 to 168 atoms): 29 to 44 s each on one H100.", "PBEsol stresses of the perfect crystal, for its lattice, in the DFT code (6 atoms): 51 s on 16 vCPUs (AMD EPYC).", "PBEsol single point, with a search for lower electronic states, in the DFT code, 7 runs (167 to 168 atoms): 17 to 25 s each on one H100.", "RPBE stresses of the perfect crystal, for its lattice, in the DFT code (6 atoms): 49 s on 16 vCPUs (AMD EPYC).", "RPBE single point, with a search for lower electronic states, in the DFT code, 7 runs (167 to 168 atoms): 19 to 35 s each on one H100.", "r²SCAN relaxations of forms, paths and saddles in the DFT code, 13 runs (95 atoms): 157 to 579 s each on 8 vCPUs (AMD EPYC 9755).", "r²SCAN single point, with a search for lower electronic states, in the DFT code, 7 runs (95 to 96 atoms): 247 to 541 s each on 8 vCPUs (AMD EPYC, AMD EPYC 9755).", "PBEsol single point, with a search for lower electronic states, in the DFT code, 4 runs (95 to 96 atoms): 120 to 202 s each on 8 vCPUs (AMD EPYC, AMD EPYC 9755).", "RPBE single point, with a search for lower electronic states, in the DFT code, 4 runs (95 to 96 atoms): 129 to 251 s each on 8 vCPUs (AMD EPYC, AMD EPYC 9755)."]}